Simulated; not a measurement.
{"step": "Ti(CH3)2Cp2* → Ti(cyclo[CCHCHCHCH])(CH3)2(Cp)* + H*", "abbreviations": {"Cp": "cyclopentadienyl, C5H5"}, "face": "TiSi(210)", "about": "Part of a network of reactions for the thermal atomic layer deposition of TiSi on itself. The slab was cut from the crystal at rev-vdW-DF2's lattice (a = 6.520, b = 3.632, c = 4.994 Å), and is 8.2 Å thick, with its lowest 56% of atoms held and Si outermost. In rev-vdW-DF2 it had the lowest surface energy of 38 endings of 9 low-index faces that aren't polar, each in its smallest cell, at chemical potentials midway between those of the film's equilibria with its two neighbouring solids. In rev-vdW-DF2's tests of this slab with Cl, CO and an adatom, a finer k-mesh than the energies' moved an energy of adsorption by up to 0.005 eV (0.3%), a wider cell (where the site was the same) by 0.006 eV (0.4%), and more held layers by 0.03 eV (1.6%), where the percentages are of those energies' mean size.", "method": "Plane-wave PAW DFT in our DFT code. rev-vdW-DF2 made the structures and vibrations, from starts that learned potentials proposed, and r²SCAN+rVV10, optB88-vdW and RPBE are single points on those structures. optB88-vdW is close kin to rev-vdW-DF2, so their agreement shows little, and RPBE has no dispersion, so it binds large fragments too weakly. A star marks what is adsorbed. Each fragment is alone in its cell on a clean face, where a film that grows is crowded and rough. Energies are electronic, with no zero-point energy unless they say so. The slab is Ti64Si64, with its lowest 72 atoms held, in a cell of 1.95 nm² by 27.5 Å, with a dipole correction. Its k-mesh is 2×2 shifted for structures and 2×2 shifted for energies, which are extrapolated from a Gaussian smearing of 0.2 eV. Each energy had a search for lower electronic states. rev-vdW-DF2's also tested for a magnet, and the other methods have spin only where it found one. Wavenumbers are with the slab held still, so by the reduced mass the stretch of a bond to one of its atoms is too low, by up to about half where that atom is much the lighter. Reactants and products are each at their lowest found, and apart, from runs that aren't among those timed here. For a metal complex that any cycle doses, a whole silane, H2, O2, O3 and N2O, that is only among the forms in which it lands from the gas. Free molecules and solids were relaxed in rev-vdW-DF2 too, in cells and meshes of their own, and each method has one cutoff for them and the slab. Atoms count as bonded within 1.22 times the sum of their covalent radii plus 0.1 Å, and hollows of different stacking aren't told apart.", "search": "The learned potential PET-MAD began 18 scans and 40 guesses with the bonds half made, and refined the lowest, which it also tried at 24 other places. Another learned potential climbed from 32 copies of the lowest tops. DFT tried 3 of the lowest paths, and a lower one may exist. Moves between sites and conformers are taken to be faster than the step. One calculator jumped between all these structures, which is the likely cause of any warning on its trajectory's energy.", "known_errors": ["Against 15 barriers of small molecules on Ru, Rh, Ir and NiAl, derived from measurements (three are those of functionals that match molecular beams, one of them RPBE), the mean absolute error was 0.41 eV (46% of the mean size) in rev-vdW-DF2, 0.50 (55%) in r²SCAN+rVV10, 0.35 (39%) in optB88-vdW and 0.16 (18%) in RPBE. On average rev-vdW-DF2 put the 7 from the gas 0.56 eV (77%) too low, the 5 splittings on the surface 0.29 eV (31%) too low and the 3 recombinations 0.28 eV (22%) too high. In rev-vdW-DF2, 29 differences between them of over 0.2 eV (0.87 on average) were 58% off, and 86% had the right sign. So rev-vdW-DF2 missed our pass mark (0.2 eV and 25%, with differences under 50% off and 85% right in sign). RPBE met it. Trends between faces are barely tested. No measured case had a halogen, a precursor or a large ligand, or was on Mo or a silicide.", "In all 26 whole reactions that were checked against tabulated enthalpies (of metal halides, carbonyls and RuO₄), all four methods put the way from the gaseous precursor to the film too far uphill, by a mean 1.6 to 1.9 eV a molecule (47% to 57% of the mean size). Their spread doesn't show this error, and how it's shared among the steps is unknown.", "A random 162 steps were searched again on PET-MAD alone, about three times as hard and from another seed. In rev-vdW-DF2 its top was over 0.1 eV lower (about 14% of a typical barrier) in 24, and that much higher in 11. Only 10 of the lower ones were converged saddles that lead to the products, and those were at most 0.5 eV lower.", "As a test of the program alone, VASP made r²SCAN+rVV10 single points on the same structures for 1099 steps of smaller fragments without spin. Its barriers differed from our DFT code's by a mean 0.004 eV (0.6% of their mean size), and by at most 0.03."], "outcome": "The top is a saddle that was converged on DFT's forces, with a negative curvature along its mode. DFT relaxations from its two sides gave the structures before and after it. Those could stop at 0.05 eV/Å, so either may be a shelf and no true minimum.", "top_above_the_reactants_eV": {"rev-vdW-DF2": 1.21, "r²SCAN+rVV10": 1.27, "optB88-vdW": 1.22, "RPBE": 1.39, "range": "0.18 eV, 14% of their mean size (0.06 eV without RPBE)"}, "top_above_the_free_molecule_eV": {"rev-vdW-DF2": 0.13, "r²SCAN+rVV10": 0.14, "optB88-vdW": 0.04, "RPBE": 1.59, "range": "1.55 eV, 326% of their mean size (0.10 eV without RPBE)", "signs": "agree"}, "reaction_energy_eV": {"rev-vdW-DF2": -0.54, "r²SCAN+rVV10": -0.49, "optB88-vdW": -0.36, "RPBE": 0.38, "range": "0.92 eV, 208% of their mean size (0.18 eV without RPBE)", "signs": "differ, but only by RPBE's"}, "rates": {"about": "By transition-state theory, at kT/h over the highest in free energy of the top and the two sides, with no tunnelling, diffusion or count of equivalent paths. Where two fragments meet, a constant is per site, and is to be multiplied by both coverages. The adsorbate's atoms vibrate harmonically on a rigid slab, with imaginary modes and those under 50 cm⁻¹ raised to that, which understates the entropy of what is loosely bound.", "°C": [200, 300, 400], "forward": {"rev-vdW-DF2_zero_point_change_to_the_top_eV": -0.19, "rev-vdW-DF2_prefactor_over_the_top_at_300_°C_per_s": "2.6e+12", "log10_rate_constant_per_s": {"rev-vdW-DF2": [1.5, 3.5, 4.9], "r²SCAN+rVV10": [0.9, 3.0, 4.4], "optB88-vdW": [1.4, 3.4, 4.8], "RPBE": [-0.4, 1.9, 3.5], "range": [1.9, 1.6, 1.4], "range_without_RPBE": [0.6, 0.5, 0.5]}}, "backward": {"rev-vdW-DF2_zero_point_change_to_the_top_eV": 0.0, "rev-vdW-DF2_prefactor_over_the_top_at_300_°C_per_s": "5.8e+13", "log10_rate_constant_per_s": {"rev-vdW-DF2": [-4.9, -1.6, 0.8], "r²SCAN+rVV10": [-5.0, -1.7, 0.7], "optB88-vdW": [-3.2, -0.1, 2.0], "RPBE": [2.9, 4.9, 6.3], "range": [7.9, 6.6, 5.6], "range_without_RPBE": [1.8, 1.6, 1.3]}}, "from_the_gas": {"about": "Of an ideal gas that is trapped at every collision, and then either leaves or takes this step, on 15 sites a nm².", "collisions_per_site_and_s_at_10_Pa": [5600.0, 5100.0, 4700.0], "log10_chance_per_collision": {"rev-vdW-DF2": [-5.3, -5.2, -5.1], "r²SCAN+rVV10": [-5.4, -5.3, -5.2], "optB88-vdW": [-4.4, -4.4, -4.4], "RPBE": [-20.9, -18.0, -16.0], "range": [16.5, 13.6, 11.6], "range_without_RPBE": [1.0, 0.9, 0.8]}}}, "in_rev-vdW-DF2": {"apart": {"Ti(CH3)2Cp2*": "C to 1 Ti", "Ti(cyclo[CCHCHCHCH])(CH3)2(Cp)*": "Ti to 1 Si and 1 Ti; C to 1 Ti (×5); H to 1 Ti (×2); C to 1 Si and 1 Ti", "H*": "H to 1 Si and 2 Ti"}, "along_the_path": {"before": {"eV_against_the_top_on_the_structures_mesh": -0.87, "parting_C12–H13_Å": 1.11, "bonded": "C to 1 Ti; H to 1 Ti"}, "top": {"eV_against_the_top_on_the_structures_mesh": 0.0, "parting_C12–H13_Å": 1.53, "bonded": "C to 1 Ti; H to 1 Si and 1 Ti"}, "after": {"eV_against_the_top_on_the_structures_mesh": -0.35, "parting_C12–H13_Å": 2.39, "bonded": "C to 1 Ti; H to 1 Si and 2 Ti"}}, "at_the_top": {"bonds_to_the_slab_Å": {"C12–Ti(s)": [2.25], "H13–Si(s)": [1.74], "H13–Ti(s)": [1.88]}, "own_bonds_Å": {"Ti1–C2": 2.17, "Ti1–C6": 2.18, "Ti1–C10": 2.4, "Ti1–C12": 2.5, "C10–C12": 1.44, "Ti1–C14": 2.43, "C12–C14": 1.44, "Ti1–C16": 2.38, "C14–C16": 1.41, "Ti1–C18": 2.36, "C10–C18": 1.42, "C16–C18": 1.42, "Ti1–C20": 2.38, "Ti1–C22": 2.42, "C20–C22": 1.42, "Ti1–C24": 2.43, "C22–C24": 1.41, "Ti1–C26": 2.42, "C24–C26": 1.42, "Ti1–C28": 2.38, "C20–C28": 1.42, "C26–C28": 1.42}, "bader_charge_e": -0.75, "bader_charges_e": {"Ti1": 1.71, "C2": -0.36, "C6": -0.37, "C10": -0.15, "C12": -0.42, "C14": -0.13, "C16": -0.12, "C18": -0.16, "C20": -0.15, "C22": -0.12, "C24": -0.11, "C26": -0.11, "C28": -0.14}, "work_function_eV": {"clean": 4.58, "with_it": 4.34}, "d_band_centre_of_the_bonded_atoms_when_clean_eV": 0.99, "largest_move_of_a_slab_atom_Å": 0.22, "wavenumbers_cm-1": "469i 32 36 51 67 75 90 136 161 182 191 216 226 230 244 261 269 284 297 321 387 423 454 469 531 571 586 596 599 650 665 680 696 795 801 805 810 820 831 832 834 838 860 891 901 902 974 1008 1011 1014 1027 1052 1058 1059 1116 1119 1133 1167 1251 1263 1281 1285 1354 1367 1371 1377 1391 1398 1406 1408 1432 1435 2747 2920 2975 2996 3012 3044 3103 3110 3117 3130 3132 3141 3148 3156 3160", "structure_Å": "Ti1 0.00 0.00 3.78; C2 0.65 -1.50 5.21; H3 1.74 -1.41 5.37; H4 0.43 -2.50 4.82; H5 0.16 -1.40 6.20; C6 1.31 -0.91 2.30; H7 2.38 -0.85 2.55; H8 1.07 -0.27 1.41; H9 1.02 -1.96 2.12; C10 -2.17 0.61 2.95; H11 -2.40 1.63 2.67; C12 -1.75 -0.42 2.04; H13 -2.87 -0.83 1.08; C14 -1.59 -1.59 2.87; H15 -1.27 -2.57 2.50; C16 -1.95 -1.30 4.20; H17 -1.95 -2.00 5.03; C18 -2.31 0.07 4.26; H19 -2.63 0.61 5.15; C20 0.28 2.35 3.57; H21 -0.32 2.89 2.84; C22 1.56 1.79 3.34; H23 2.10 1.81 2.40; C24 1.99 1.17 4.54; H25 2.91 0.61 4.67; C26 0.98 1.36 5.52; H27 1.01 0.99 6.54; C28 -0.07 2.09 4.92; H29 -0.99 2.40 5.42; Ti(s) -1.64 -0.22 -0.20; Si(s) -4.16 -1.15 -0.04"}}, "notes": ["Ti(CH3)2Cp2* is taken as it lands from the gas, with no full bond from its Ti to the slab. A form with one may be much lower, and may be the one in which it lands on another face.", "Whatever has over nine atoms other than H is in a wider cell than the rest. Each energy is taken against its own cell's clean slab.", "In RPBE the reactant lies above the free molecule at this structure, so that method's rates here mean little."], "doubts": ["Some of these results are doubtful; see the notes after them."], "notes_on_the_results": {"doubts": ["Ti(cyclo[CCHCHCHCH])(CH3)2(Cp)* has a ring that lies on the slab, and holds its Ti by only one carbon, so it's well on the way to splitting."]}, "run_times": ["a search for a fragment's poses with the learned potential PET-MAD (157 atoms): 1,797 s on 16 vCPUs (AMD EPYC).", "a search for a step's saddles with the learned potential PET-MAD (157 atoms): 2,336 s on 16 vCPUs (AMD EPYC).", "rev-vdW-DF2 search for a saddle and its ends in our DFT code, with the learned potential PET-MAD choosing the steps (157 atoms): 1,923 s on 16 vCPUs (AMD EPYC).", "rev-vdW-DF2 relaxation of a slab in our DFT code (128 atoms): 98 s on 16 vCPUs (AMD EPYC).", "rev-vdW-DF2 single point on a slab in our DFT code, with a search for lower electronic states, 3 runs (128 to 157 atoms): 168 to 441 s each on 16 vCPUs (AMD EPYC, Intel Xeon).", "r²SCAN+rVV10 single point on a slab in our DFT code, with a search for lower electronic states, 2 runs (128 to 157 atoms): 363 to 437 s each on 16 vCPUs (Intel Xeon).", "optB88-vdW single point on a slab in our DFT code, with a search for lower electronic states, 2 runs (128 to 157 atoms): 154 to 263 s each on 16 vCPUs (Intel Xeon).", "RPBE single point on a slab in our DFT code, with a search for lower electronic states, 2 runs (128 to 157 atoms): 49 to 95 s each on 16 vCPUs (AMD EPYC).", "searches for saddles and their ends with a learned potential, and not DFT (157 atoms): 19 s on one shared H100.", "rev-vdW-DF2 force constants of an adsorbate by finite differences in our DFT code, 5 runs (157 atoms): 1,427 to 2,972 s each on 16 vCPUs (AMD EPYC, Intel Xeon)."]}